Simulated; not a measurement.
{"property": "core-level binding energies and their shifts (XPS)", "surface": "amorphous SiO₂ with 4.1 OH per nm²", "species": "Si(nPr)Cl3 (trichloro(propyl)silane), adsorbed whole. No atom of it is within bonding distance of the surface. It accepts 2 hydrogen bonds.", "structure_from": "r²SCAN+rVV10 in our DFT code relaxed it, after a search with a learned potential. It's the lowest structure found in which the adsorbate stays whole, and its reactions, which may lead lower, weren't searched for. In that functional it lies at -0.83 eV from the clean slab and the free adsorbate.", "series": ["Core levels after adsorption of Si(nPr)Cl3 on hydroxylated amorphous oxides, changing the oxide", "Core levels after adsorption of Si(nPr)Cl3 on the metals, nitrides and oxides that meet in selective deposition, changing the surface", "Core levels after adsorption of Si(nPr)Cl3 on amorphous SiO₂, changing how the surface is ended"], "slab": "The slab was cut from a glass that the learned potential PET-MAD-S 1.6 quenched from the melt, and that r²SCAN+rVV10 relaxed to zero stress. Its lower part is held, and the cut bonds there are capped with H or OH. That potential chose which silanols to condense, and annealed the top, and r²SCAN+rVV10 then chose among several forms. Here its cell has 60 O, 30 Si, 19 H, 3 C and 3 Cl in all, on 1.45 nm², which makes 0.69 of the added species per nm². This is one patch of 1.5 nm² of one glass, whose sites differ from each other and from other patches'. It has strained small rings, and hollows about 5 Å deep. The clean face is metastable, as a rearranged form of a slab of 101 atoms lies about 1.6 eV lower in r²SCAN+rVV10.", "definition": "A binding energy is the energy that takes one electron out of that atom's core shell, with the other electrons relaxed and the nuclei held, as in the main line of an X-ray photoelectron spectrum (XPS). It counts from the clean face's vacuum level, with the substrate's own lines held where they are on the clean face, as spectra are aligned in practice. A measured spectrum counts from the sample's Fermi level, and so lies several eV lower, so it's the distances between the lines here, the substrate's included, that compare with one. A shift is this line less the other, so that a positive one is a higher binding energy. Its initial-state part is the change in the depth of the shell's Kohn–Sham level without a hole, and its final-state part is the rest, which is negative where the hole is better screened. Satellites, multiplets and vibrations are left out.", "method": "Plane-wave PAW DFT in VASP 6.6.1, in r²SCAN, HSE06 and PBEsol, all on that one structure, with a cutoff of 450 eV, real-space projectors, Gaussian smearing of 0.05 eV, the Γ point, and the Coulomb kernel cut off across the vacuum. The PAW files are O, Si_GW, H, C and Cl_GW. Each energy is the difference of two self-consistent total energies, with and without the hole (ΔSCF). The hole is spherical and has no spin, and the rest of the core is frozen. The runs have no spin. The electron leaves the slab. Our own classical correction turns the thin slab, with a hole in every cell, into a thick solid with one hole. It treats the hole as a charge in a layered dielectric (after Komsa and Pasquarello, Phys. Rev. Lett. 110, 095505, 2013), whose permittivity is the slab's own answer to a field in r²SCAN. With a hole the bands' fillings are held, with few or no empty bands, so VASP's warnings of too few bands and of their order are expected. The energy is minimised until a step gains under 3 meV, or for at most 16 steps (twice, if those still gain over 30), in PBEsol from the ground state's orbitals, and then in each other functional from the last one's. That aims at the state which grows out of the ground state, though where the hole pulls an empty level down, electrons can drift into it. Charges are Bader's, from critic2, and count the hole's own. They're only a rough guide to a shift, since a hole makes its atom's basin swell, and the border between two atoms of one element moves easily. So a species' gain of Bader electrons overstates what the hole draws from the slab, most of all where its atom is bonded to the surface. A bond here is a distance within about 0.4 Å of the sum of two covalent radii.", "scale": "The calculation gives only differences, so each functional is made to match one measured line of each element, which no shift depends on: Si 2p3/2 at 107.1 eV in SiH4 gas (our estimate from the 107.3 eV that Ozaki et al., 2016 give for Si 2p, which we take for the doublet's centre); Cl 2p3/2 at 207.39 eV in HCl gas (as given by Beach, 1985); C 1s at 290.84 eV in CH4 gas (as given by Wang and Chong, 2025); O 1s at 539.9 eV in H2O gas (as given by Ozaki et al., 2016).", "known_errors": "Our lab check was on OH, water and small molecules on oxides, half of them on TiO₂. r²SCAN missed 14 measured shifts between two lines of one element in one sample by 0.30 eV on average, or 11% of their mean size (HSE06 by 0.31 eV and PBEsol by 0.29 eV), and by 1.1 at most, and had the right sign in 14 of the 14 of 0.2 eV or more. It missed 4 distances between lines of unlike elements by 0.34 eV on average, or 0.16% (HSE06 by 0.26 eV and PBEsol by 0.53 eV), and by 0.5 at most. That met our own marks. It had no case like this one, with such a species on this sort of substrate, so these values' errors may be larger. On the molecules by which we chose the PAW files, r²SCAN's shifts differed on average from those of all-electron PySCF, whose whole core relaxes, by 0.18 eV for Si (7%; 6 molecules; 0.11 eV in the final-state part alone), 0.09 eV for Cl (3%; 7 molecules; 0.03 eV in the final-state part alone), 0.05 eV for C (1%; 10 molecules; 0.03 eV in the final-state part alone) and 0.03 eV for O (2%; 8 molecules; 0.05 eV in the final-state part alone). In tests on a few insulators and semiconductors, a line moved by 0.03 eV on average and 0.16 at most with the holes twice as far apart, at the same coverage (21 holes, in PBEsol); by 0.03 eV on average and 0.10 at most with a thicker slab (9 holes, in PBEsol); by 0.01 eV on average and 0.08 at most with a finer k-mesh (15 holes, in PBEsol); by 0.03 eV on average and 0.13 at most with a cutoff of 600 eV and exact projectors (9 holes, in r²SCAN). Between our thin slabs of one compound, the distance of the substrate's own lines from each other varies by up to about 0.4 eV (0.7 in SrTiO₃). No shift of a surface species from a free molecule was checked against measurements, and such a one also has the error of the face's vacuum level. The lines are for this coverage, and include the field of the species in the other cells. In three PBEsol tests outside metals, a quarter of the coverage moved a line by 0.14 to 0.37 eV, or 14 to 27% of the species' change to the vacuum level. A line also depends on its structure: bonds 0.02 Å shorter moved one molecule's Hf 4f by 0.22 eV.", "substrate": {"about": "Its own lines are of a hole on one atom near the clean slab's middle, which is only 5 Å under its outermost atoms, moved by their initial-state shifts to the mean of that element's atoms there.", "binding_energy_eV": {"Si 2p3/2": {"r²SCAN": 108.86, "HSE06": 108.91, "PBEsol": 108.59}, "O 1s": {"r²SCAN": 538.2, "HSE06": 538.17, "PBEsol": 538.16}}, "standard_deviation_of_those_atoms'_levels_in_r²SCAN_eV": {"Si": 0.18, "O": 0.16}, "electronic_permittivity_in_the_slab's_middle_in_r²SCAN": 2.3, "change_of_the_vacuum_level_from_the_clean_face's_in_r²SCAN_eV": 0.29}, "lines": [{"line": "Si 2p3/2", "atom": "Si1", "which_is": "Si in Si(nPr)Cl3 (which has no bond to the surface), bonded to C and 3 Cl", "atoms_like_it_with_itself": 1, "bond_lengths_ang": {"C": [1.84], "Cl": [2.02, 2.06, 2.06]}, "height_over_the_clean_face's_outermost_heavy_atom_ang": 0.7, "binding_energy_eV": {"r²SCAN": 108.54, "HSE06": 108.61, "PBEsol": 108.35}, "shifts": [{"from": "the substrate's own line", "eV": {"r²SCAN": -0.32, "HSE06": -0.3, "PBEsol": -0.23}, "initial-state_part_in_r²SCAN_eV": 0.19, "final-state_part_in_r²SCAN_eV": -0.51}, {"from": "free Si(nPr)Cl3's Si bonded to C and 3 Cl", "eV": {"r²SCAN": -0.36, "HSE06": -0.37, "PBEsol": -0.4}, "initial-state_part_in_r²SCAN_eV": 0.29, "final-state_part_in_r²SCAN_eV": -0.65}], "in_r²SCAN": {"bader_charge_without_and_with_the_hole_e": [2.83, 2.08], "species'_gain_of_bader_electrons_with_the_hole": 0.06, "correction_for_the_hole's_images_already_included_eV": 2.43}}, {"line": "Cl 2p3/2", "atom": "Cl2", "which_is": "Cl in Si(nPr)Cl3 (which has no bond to the surface), bonded to Si", "atoms_like_it_with_itself": 3, "bond_lengths_ang": {"Si": [2.06]}, "hydrogen_bonds": ["accepted from O, 2.37 Å from the H"], "height_over_the_clean_face's_outermost_heavy_atom_ang": 1.3, "binding_energy_eV": {"r²SCAN": 205.91, "HSE06": 205.9, "PBEsol": 205.85}, "shifts": [{"from": "free Si(nPr)Cl3's Cl bonded to Si", "eV": {"r²SCAN": -0.24, "HSE06": -0.25, "PBEsol": -0.28}, "initial-state_part_in_r²SCAN_eV": 0.44, "final-state_part_in_r²SCAN_eV": -0.68}], "in_r²SCAN": {"bader_charge_without_and_with_the_hole_e": [-0.74, 0.02], "species'_gain_of_bader_electrons_with_the_hole": 0.06, "range_of_the_like_atoms'_initial-state_shifts_from_this_one_eV": [-0.3, 0.02], "correction_for_the_hole's_images_already_included_eV": 2.46}}, {"line": "C 1s", "atom": "C3", "which_is": "C in Si(nPr)Cl3 (which has no bond to the surface), bonded to 2 H, C and Si", "atoms_like_it_with_itself": 1, "bond_lengths_ang": {"H": [1.1, 1.1], "C": [1.53], "Si": [1.84]}, "height_over_the_clean_face's_outermost_heavy_atom_ang": -0.8, "binding_energy_eV": {"r²SCAN": 289.83, "HSE06": 289.88, "PBEsol": 289.87}, "shifts": [{"from": "free Si(nPr)Cl3's C bonded to 2 H, C and Si", "eV": {"r²SCAN": -0.78, "HSE06": -0.79, "PBEsol": -0.83}, "initial-state_part_in_r²SCAN_eV": 0.01, "final-state_part_in_r²SCAN_eV": -0.79}], "in_r²SCAN": {"bader_charge_without_and_with_the_hole_e": [-0.77, -1.43], "species'_gain_of_bader_electrons_with_the_hole": 0.06, "correction_for_the_hole's_images_already_included_eV": 2.31}}, {"line": "C 1s", "atom": "C4", "which_is": "C in Si(nPr)Cl3 (which has no bond to the surface), bonded to 3 H and C", "atoms_like_it_with_itself": 1, "bond_lengths_ang": {"H": [1.09, 1.09, 1.09], "C": [1.52]}, "height_over_the_clean_face's_outermost_heavy_atom_ang": -1.8, "binding_energy_eV": {"r²SCAN": 289.49, "HSE06": 289.5, "PBEsol": 289.44}, "shifts": [{"from": "free Si(nPr)Cl3's C bonded to 3 H and C", "eV": {"r²SCAN": -1.3, "HSE06": -1.3, "PBEsol": -1.36}, "initial-state_part_in_r²SCAN_eV": -0.31, "final-state_part_in_r²SCAN_eV": -0.99}], "in_r²SCAN": {"bader_charge_without_and_with_the_hole_e": [-0.01, -1.13], "species'_gain_of_bader_electrons_with_the_hole": 0.06, "correction_for_the_hole's_images_already_included_eV": 2.22}}, {"line": "C 1s", "atom": "C5", "which_is": "C in Si(nPr)Cl3 (which has no bond to the surface), bonded to 2 H and 2 C", "atoms_like_it_with_itself": 1, "bond_lengths_ang": {"H": [1.09, 1.1], "C": [1.52, 1.53]}, "height_over_the_clean_face's_outermost_heavy_atom_ang": -0.6, "binding_energy_eV": {"r²SCAN": 290.18, "HSE06": 290.2, "PBEsol": 290.17}, "shifts": [{"from": "free Si(nPr)Cl3's C bonded to 2 H and 2 C", "eV": {"r²SCAN": -0.83, "HSE06": -0.84, "PBEsol": -0.89}, "initial-state_part_in_r²SCAN_eV": -0.04, "final-state_part_in_r²SCAN_eV": -0.79}], "in_r²SCAN": {"bader_charge_without_and_with_the_hole_e": [0.06, -1.07], "species'_gain_of_bader_electrons_with_the_hole": 0.05, "correction_for_the_hole's_images_already_included_eV": 2.3}}], "agreement_of_the_functionals": {"shifts_whose_sign_they_agree_on": 6, "shifts_whose_sign_they_disagree_on": 0, "their_mean_span": "0.06 eV, or 9% of the shifts' mean size"}, "clean_face's_top_atoms'_binding_energies_in_r²SCAN_eV": ["Si bonded to 4 O, 1.7 Å deep: 108.88"], "structure": {"about": "In Å, with z along the outward normal. The atoms with lines are numbered, and the rest of the species and the slab's nearest atoms follow.", "cell_ang": [[12.048, 0.0, 0.0], [-0.184, 12.041, 0.0], [0.0, 0.0, 23.0]], "atoms": ["Si1 0.00 0.00 0.00", "Cl2 -1.68 1.03 0.63", "C3 0.73 0.78 -1.50", "C4 1.87 2.80 -2.50", "C5 1.09 2.26 -1.31", "H 1.33 2.65 -3.43", "H 2.83 2.29 -2.59", "H 2.06 3.87 -2.38", "H 1.68 2.38 -0.40", "H 0.17 2.84 -1.17", "H 1.62 0.19 -1.73", "H 0.03 0.65 -2.33", "Cl -0.62 -1.93 -0.38", "Cl 1.30 -0.06 1.55", "H -2.90 -1.67 -0.85", "H -3.04 2.40 -0.73", "O -7.79 0.37 -3.36", "O -8.69 -1.65 -1.92", "O -13.21 2.17 -4.21", "O -7.76 5.04 -1.49", "O -10.76 4.63 -5.30", "O -12.95 -0.48 -4.63", "H -7.39 1.33 -0.81", "O -6.95 3.67 -3.69", "O -7.68 0.40 -0.71", "O -12.93 4.78 -3.15", "Si -7.54 -0.52 -1.99", "O -6.56 2.73 -1.23", "O -8.49 5.60 -4.37", "H -7.81 5.99 -1.70", "Si -6.65 4.08 -2.13", "Si -13.72 3.73 -4.11", "Si -13.60 0.91 -5.19", "O -3.80 2.92 -1.01", "O -3.84 -1.46 -0.96", "Si -9.94 6.00 -4.95", "O -12.61 7.11 -1.98", "O -12.11 9.23 -3.60"]}, "run_times": ["the ground state of a slab in VASP, in PBEsol and then r²SCAN and then HSE06, with its answer to a field (115 atoms): 1,276 s on 16 vCPUs (AMD EPYC).", "a core hole of a slab in VASP, in PBEsol and then r²SCAN and then HSE06, 5 runs (115 atoms): 446 to 657 s each on 16 vCPUs (AMD EPYC, Intel Xeon)."]}